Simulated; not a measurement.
{"series": "Guests making the same hops into vacancies of amorphous Ti₄₇N₃₃O₂₀: hop 4, between sites of Ti", "what_changes": "the guest", "about": "These values are gathered from the members' own records, and the series may have further members that aren't given here. A pair of members is compared in the methods that have both. The methods disagree on it if two put it in opposite orders, each by more than any stated margin, and it's otherwise too close to tell if one is within that margin. Signs are counted likewise. A percentage is null where the mean size is within the margin. Agreement between methods doesn't show that they're right.", "quantities": [{"quantity": "the energy of putting the guest on that site, against both elements, in eV", "methods_and_checks": ["Plane-wave PAW DFT, on paths that a learned potential proposed, in cells of 100 to 120 atoms that learned potentials quenched. The other methods are single points on them, and PBEsol's and RPBE's are scaled to their own volumes. This sort of host hasn't been checked. In metallic glasses, changes between guests in the main method's mean activation over the host's own atom missed those in measured activation energies of diffusion by 105% of their size. Sites differ, and one guest's barriers in one host scatter by a median 60% of their mean."], "members": [{"member": "Li", "r²SCAN": 1.22, "PBEsol": 1.61, "RPBE": 1.02}, {"member": "Be", "r²SCAN": 1.87, "PBEsol": 2.05, "RPBE": 1.6}, {"member": "B", "r²SCAN": 2.98, "PBEsol": 2.98, "RPBE": 2.31}, {"member": "Na", "r²SCAN": 3.14, "PBEsol": 3.7, "RPBE": 3.2}, {"member": "Mg", "r²SCAN": 1.9, "PBEsol": 2.18, "RPBE": 1.83}, {"member": "Al", "r²SCAN": 2.06, "PBEsol": 2.14, "RPBE": 1.93}, {"member": "Si", "r²SCAN": 3.27, "PBEsol": 3.13, "RPBE": 2.99}, {"member": "P", "note": "With no vacancy beside it, the guest slid 1.5 Å off the site.", "r²SCAN": 2.92, "PBEsol": 3.41, "RPBE": 2.72}, {"member": "V", "r²SCAN": 1.1, "PBEsol": 1.1, "RPBE": 1.0}, {"member": "Cr"}, {"member": "Mn"}, {"member": "Fe"}, {"member": "Co"}, {"member": "Ni"}, {"member": "Cu", "r²SCAN": 3.61, "PBEsol": 3.94, "RPBE": 3.41}, {"member": "Zn", "r²SCAN": 3.87, "PBEsol": 4.08, "RPBE": 3.68}, {"member": "Ga", "r²SCAN": 4.19, "PBEsol": 4.23, "RPBE": 3.96}, {"member": "Ge", "r²SCAN": 4.96, "PBEsol": 4.79, "RPBE": 4.56}, {"member": "Y", "r²SCAN": 1.52, "PBEsol": 1.62, "RPBE": 1.39}, {"member": "Zr", "r²SCAN": 0.7, "PBEsol": 0.67, "RPBE": 0.65}, {"member": "Nb", "r²SCAN": 1.29, "PBEsol": 1.22, "RPBE": 1.21}, {"member": "Mo", "PBEsol": 2.43, "RPBE": 2.41}, {"member": "Ru", "r²SCAN": 2.82, "PBEsol": 3.1, "RPBE": 2.63}, {"member": "Rh", "r²SCAN": 2.7, "PBEsol": 3.01, "RPBE": 2.53}, {"member": "Pd", "r²SCAN": 3.51, "PBEsol": 3.71, "RPBE": 3.25}, {"member": "Ag", "PBEsol": 5.59, "RPBE": 5.2}, {"member": "In", "r²SCAN": 5.96, "PBEsol": 6.04, "RPBE": 5.84}, {"member": "Sn", "r²SCAN": 5.83, "PBEsol": 5.85, "RPBE": 5.54}, {"member": "Sb", "note": "With no vacancy beside it, the guest slid 1.1 Å off the site.", "r²SCAN": 6.1, "PBEsol": 6.39, "RPBE": 5.61}, {"member": "La", "r²SCAN": 2.82, "PBEsol": 2.77, "RPBE": 2.73}, {"member": "Hf", "r²SCAN": 0.65, "PBEsol": 0.63, "RPBE": 0.69}, {"member": "Ta", "r²SCAN": 1.41, "PBEsol": 1.29, "RPBE": 1.33}, {"member": "W", "r²SCAN": 3.05, "PBEsol": 2.78, "RPBE": 2.82}, {"member": "Re", "PBEsol": 3.81, "RPBE": 3.71}, {"member": "Ir", "r²SCAN": 3.12, "PBEsol": 3.42, "RPBE": 2.91}, {"member": "Pt", "r²SCAN": 3.52, "PBEsol": 3.78, "RPBE": 3.27}, {"member": "Au", "r²SCAN": 4.81, "PBEsol": 4.88, "RPBE": 4.19}, {"member": "Bi", "r²SCAN": 7.29, "PBEsol": 7.42, "RPBE": 6.68}]}, {"quantity": "the guest's binding to the vacancy, positive where they attract, in eV", "methods_and_checks": ["Plane-wave PAW DFT, on paths that a learned potential proposed, in cells of 100 to 120 atoms that learned potentials quenched. The other methods are single points on them, and PBEsol's and RPBE's are scaled to their own volumes. This sort of host hasn't been checked. In metallic glasses, changes between guests in the main method's mean activation over the host's own atom missed those in measured activation energies of diffusion by 105% of their size. Sites differ, and one guest's barriers in one host scatter by a median 60% of their mean."], "members": [{"member": "Li", "r²SCAN": -0.07, "PBEsol": -0.09, "RPBE": -0.01}, {"member": "Be", "r²SCAN": 0.57, "PBEsol": 0.39, "RPBE": 0.49}, {"member": "B", "note": "The guest's places with and without the vacancy are 1.4 Å apart, so the difference between two sites might count as binding."}, {"member": "Na", "note": "The guest's places with and without the vacancy are 2.6 Å apart, so the difference between two sites would count as binding."}, {"member": "Mg", "r²SCAN": 0.25, "PBEsol": 0.22, "RPBE": 0.27}, {"member": "Al", "r²SCAN": 0.33, "PBEsol": 0.19, "RPBE": 0.27}, {"member": "Si", "r²SCAN": 0.53, "PBEsol": 0.45, "RPBE": 0.51}, {"member": "P", "note": "The guest's places with and without the vacancy are 1.8 Å apart, so the difference between two sites would count as binding."}, {"member": "V", "r²SCAN": -0.16, "RPBE": -0.1}, {"member": "Cr"}, {"member": "Mn"}, {"member": "Fe"}, {"member": "Co"}, {"member": "Ni"}, {"member": "Cu", "note": "The guest's places with and without the vacancy are 1.6 Å apart, so the difference between two sites might count as binding."}, {"member": "Zn", "note": "The guest's places with and without the vacancy are 1.1 Å apart, so the difference between two sites might count as binding."}, {"member": "Ga", "note": "The guest's places with and without the vacancy are 1.0 Å apart, so the difference between two sites might count as binding."}, {"member": "Ge", "r²SCAN": 0.49, "PBEsol": 0.44, "RPBE": 0.45}, {"member": "Y", "r²SCAN": 0.2, "PBEsol": 0.31, "RPBE": 0.1}, {"member": "Zr", "r²SCAN": 0.28, "PBEsol": 0.28, "RPBE": 0.22}, {"member": "Nb", "r²SCAN": 0.02, "PBEsol": 0.04, "RPBE": 0.02}, {"member": "Mo", "note": "Its record lists a doubt.", "PBEsol": -0.09, "RPBE": -0.09}, {"member": "Ru", "note": "The guest's places with and without the vacancy are 1.6 Å apart, so the difference between two sites might count as binding."}, {"member": "Rh", "note": "The guest's places with and without the vacancy are 1.4 Å apart, so the difference between two sites might count as binding."}, {"member": "Pd", "note": "The guest's places with and without the vacancy are 1.4 Å apart, so the difference between two sites might count as binding."}, {"member": "Ag", "note": "The guest's places with and without the vacancy are 1.5 Å apart, so the difference between two sites might count as binding."}, {"member": "In", "note": "The guest's places with and without the vacancy are 2.4 Å apart, so the difference between two sites would count as binding."}, {"member": "Sn", "note": "The guest's places with and without the vacancy are 1.1 Å apart, so the difference between two sites might count as binding."}, {"member": "Sb", "note": "The guest's places with and without the vacancy are 1.6 Å apart, so the difference between two sites might count as binding."}, {"member": "La", "note": "The guest's places with and without the vacancy are 2.9 Å apart, so the difference between two sites would count as binding."}, {"member": "Hf", "r²SCAN": 0.31, "PBEsol": 0.29, "RPBE": 0.24}, {"member": "Ta", "r²SCAN": 0.11, "RPBE": 0.1}, {"member": "W", "r²SCAN": -0.05, "PBEsol": 0.01, "RPBE": 0.0}, {"member": "Re", "PBEsol": -0.12, "RPBE": 0.0}, {"member": "Ir", "note": "The guest's places with and without the vacancy are 1.5 Å apart, so the difference between two sites might count as binding."}, {"member": "Pt", "note": "The guest's places with and without the vacancy are 1.5 Å apart, so the difference between two sites might count as binding."}, {"member": "Au", "note": "The guest's places with and without the vacancy are 1.5 Å apart, so the difference between two sites might count as binding."}, {"member": "Bi", "note": "The guest's places with and without the vacancy are 1.8 Å apart, so the difference between two sites would count as binding."}]}, {"quantity": "the hop's barrier, in eV", "methods_and_checks": ["Plane-wave PAW DFT, on paths that a learned potential proposed, in cells of 100 to 120 atoms that learned potentials quenched. The other methods are single points on them, and PBEsol's and RPBE's are scaled to their own volumes. This sort of host hasn't been checked. In metallic glasses, changes between guests in the main method's mean activation over the host's own atom missed those in measured activation energies of diffusion by 105% of their size. Sites differ, and one guest's barriers in one host scatter by a median 60% of their mean."], "members": [{"member": "Li", "r²SCAN": 0.17, "PBEsol": 0.17, "RPBE": 0.22}, {"member": "Be", "r²SCAN": 0.64, "PBEsol": 0.69, "RPBE": 0.88}, {"member": "B", "r²SCAN": 0.65, "PBEsol": 0.75, "RPBE": 0.9}, {"member": "Na", "note": "From both sites the guest relaxed to within 1 Å of one place, so it makes no hop between them."}, {"member": "Mg", "r²SCAN": 0.17, "RPBE": 0.26}, {"member": "Al", "r²SCAN": 0.12, "PBEsol": 0.15, "RPBE": 0.26}, {"member": "Si", "r²SCAN": 0.46, "PBEsol": 0.53, "RPBE": 0.67}, {"member": "P", "r²SCAN": 1.22, "PBEsol": 1.51, "RPBE": 0.84}, {"member": "Ti", "r²SCAN": 0.94, "PBEsol": 1.1, "RPBE": 1.04}, {"member": "V", "r²SCAN": 0.7, "PBEsol": 1.16, "RPBE": 1.1}, {"member": "Cr"}, {"member": "Mn"}, {"member": "Fe"}, {"member": "Co"}, {"member": "Ni"}, {"member": "Cu", "note": "From both sites the guest relaxed to within 1 Å of one place, so it makes no hop between them."}, {"member": "Zn", "note": "The guest hardly rests at its start, as its path rises by under 0.05 eV, on the band or in the single points."}, {"member": "Ga", "note": "The guest hardly rests at its start, as its path rises by under 0.05 eV, on the band or in the single points."}, {"member": "Ge", "r²SCAN": 0.81, "PBEsol": 0.78, "RPBE": 0.93}, {"member": "Y", "r²SCAN": 0.24, "PBEsol": 0.34, "RPBE": 0.35}, {"member": "Zr", "r²SCAN": 0.94, "PBEsol": 1.1, "RPBE": 1.02}, {"member": "Nb", "r²SCAN": 1.27, "PBEsol": 1.48, "RPBE": 1.37}, {"member": "Mo", "note": "Its record lists a doubt.", "r²SCAN": 1.4, "PBEsol": 1.71, "RPBE": 1.67}, {"member": "Ru", "r²SCAN": 1.75, "PBEsol": 1.94, "RPBE": 1.74}, {"member": "Rh", "r²SCAN": 1.24, "PBEsol": 1.43, "RPBE": 1.36}, {"member": "Pd", "note": "Its record lists a doubt.", "r²SCAN": 0.56, "PBEsol": 0.78, "RPBE": 0.72}, {"member": "Ag", "note": "From both sites the guest relaxed to within 1 Å of one place, so it makes no hop between them."}, {"member": "In", "note": "From both sites the guest relaxed to within 1 Å of one place, so it makes no hop between them."}, {"member": "Sn", "note": "Its record lists a doubt.", "r²SCAN": 0.55, "PBEsol": 0.53, "RPBE": 0.6}, {"member": "Sb", "note": "Its record lists a doubt.", "r²SCAN": 0.09, "PBEsol": 0.05, "RPBE": -0.02}, {"member": "La", "note": "From both sites the guest relaxed to within 1 Å of one place, so it makes no hop between them."}, {"member": "Hf", "r²SCAN": 1.06, "PBEsol": 1.25, "RPBE": 1.13}, {"member": "Ta", "r²SCAN": 1.27, "PBEsol": 1.53, "RPBE": 1.35}, {"member": "W", "r²SCAN": 1.61, "PBEsol": 1.72, "RPBE": 1.82}, {"member": "Re", "r²SCAN": 1.92, "PBEsol": 1.93, "RPBE": 1.8}, {"member": "Ir", "r²SCAN": 1.46, "PBEsol": 1.54, "RPBE": 1.62}, {"member": "Pt", "note": "From both sites the guest relaxed to within 1 Å of one place, so it makes no hop between them."}, {"member": "Au", "note": "From both sites the guest relaxed to within 1 Å of one place, so it makes no hop between them."}, {"member": "Bi", "note": "The guest hardly rests at its start, as its path rises by under 0.05 eV, on the band or in the single points."}]}, {"quantity": "the energy of forming the vacancy beside the guest and making the hop, over that for the host's own atom, in eV", "methods_and_checks": ["Plane-wave PAW DFT, on paths that a learned potential proposed, in cells of 100 to 120 atoms that learned potentials quenched. The other methods are single points on them, and PBEsol's and RPBE's are scaled to their own volumes. This sort of host hasn't been checked. In metallic glasses, changes between guests in the main method's mean activation over the host's own atom missed those in measured activation energies of diffusion by 105% of their size. Sites differ, and one guest's barriers in one host scatter by a median 60% of their mean."], "members": [{"member": "Li", "r²SCAN": -0.7, "PBEsol": -0.84, "RPBE": -0.82}, {"member": "Be", "r²SCAN": -0.87, "PBEsol": -0.8, "RPBE": -0.65}, {"member": "B", "note": "The guest's places with and without the vacancy are 1.4 Å apart, so the difference between two sites might count as binding."}, {"member": "Na", "note": "From both sites the guest relaxed to within 1 Å of one place, so it makes no hop between them."}, {"member": "Mg", "r²SCAN": -1.02, "PBEsol": -1.14, "RPBE": -1.05}, {"member": "Al", "r²SCAN": -1.15, "PBEsol": -1.14, "RPBE": -1.06}, {"member": "Si", "r²SCAN": -1.01, "PBEsol": -1.02, "RPBE": -0.88}, {"member": "P", "note": "The guest's places with and without the vacancy are 1.8 Å apart, so the difference between two sites would count as binding."}, {"member": "V", "r²SCAN": -0.09, "PBEsol": 0.24, "RPBE": 0.15}, {"member": "Cr"}, {"member": "Mn"}, {"member": "Fe"}, {"member": "Co"}, {"member": "Ni"}, {"member": "Cu", "note": "From both sites the guest relaxed to within 1 Å of one place, so it makes no hop between them."}, {"member": "Zn", "note": "The guest hardly rests at its start, as its path rises by under 0.05 eV, on the band or in the single points."}, {"member": "Ga", "note": "The guest hardly rests at its start, as its path rises by under 0.05 eV, on the band or in the single points."}, {"member": "Ge", "r²SCAN": -0.62, "PBEsol": -0.76, "RPBE": -0.56}, {"member": "Y", "r²SCAN": -0.91, "PBEsol": -1.07, "RPBE": -0.8}, {"member": "Zr", "r²SCAN": -0.29, "PBEsol": -0.28, "RPBE": -0.24}, {"member": "Nb", "r²SCAN": 0.31, "PBEsol": 0.33, "RPBE": 0.31}, {"member": "Mo", "note": "Its record lists a doubt.", "PBEsol": 0.7, "RPBE": 0.71}, {"member": "Ru", "note": "The guest's places with and without the vacancy are 1.6 Å apart, so the difference between two sites might count as binding."}, {"member": "Rh", "note": "The guest's places with and without the vacancy are 1.4 Å apart, so the difference between two sites might count as binding."}, {"member": "Pd", "note": "The guest's places with and without the vacancy are 1.4 Å apart, so the difference between two sites might count as binding."}, {"member": "Ag", "note": "From both sites the guest relaxed to within 1 Å of one place, so it makes no hop between them."}, {"member": "In", "note": "From both sites the guest relaxed to within 1 Å of one place, so it makes no hop between them."}, {"member": "Sn", "note": "The guest's places with and without the vacancy are 1.1 Å apart, so the difference between two sites might count as binding."}, {"member": "Sb", "note": "The guest's places with and without the vacancy are 1.6 Å apart, so the difference between two sites might count as binding."}, {"member": "La", "note": "From both sites the guest relaxed to within 1 Å of one place, so it makes no hop between them."}, {"member": "Hf", "r²SCAN": -0.19, "PBEsol": -0.14, "RPBE": -0.16}, {"member": "Ta", "r²SCAN": 0.22, "PBEsol": 0.3}, {"member": "W", "r²SCAN": 0.71, "PBEsol": 0.61, "RPBE": 0.78}, {"member": "Re", "PBEsol": 0.95, "RPBE": 0.76}, {"member": "Ir", "note": "The guest's places with and without the vacancy are 1.5 Å apart, so the difference between two sites might count as binding."}, {"member": "Pt", "note": "From both sites the guest relaxed to within 1 Å of one place, so it makes no hop between them."}, {"member": "Au", "note": "From both sites the guest relaxed to within 1 Å of one place, so it makes no hop between them."}, {"member": "Bi", "note": "The guest hardly rests at its start, as its path rises by under 0.05 eV, on the band or in the single points."}]}]}